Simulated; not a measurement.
{"subject": "Diffusion of Cl along the Σ7 (321)[-111] symmetric tilt boundary of W (bcc)", "series": ["Solutes and the host's own atoms diffusing along the Σ7 (321)[-111] symmetric tilt boundary of W (bcc), in which the moving element changes", "Diffusion of Cl along grain boundaries of W (bcc), in which the boundary changes", "Diffusion of Cl along the Σ7 (321)[-111] symmetric tilt boundary of metals, in which the host changes"], "method": "Plane-wave PAW r²SCAN, at a cutoff of 360 eV, with no spin–orbit coupling, zero-point energy, tunnelling or entropy. The periodic cell has 150 sites and one defect, 9.4 Å from its images. Its size is fixed, as are the atoms at its second boundary, 13.0 Å away. The perfect crystal's cell has 128 sites, and meshes that are about as dense. A learned potential proposed the defect's forms and the hops between them, some of several atoms at once, within about 4.5 Å of the boundary. An optimiser of ours then relaxed on r²SCAN's forces the forms that might be lowest, and the forms and saddles of the lowest routes, aiming at 0.03 eV/Å, on 4 k-points and with a Gaussian smearing of 0.25 eV. Those runs had no spin. It passed by those of the host's hops that the potential, corrected by the case's DFT results, put about 0.3 eV or more under their route's top. For some lesser hop it found only a path that stays under the route's top, and no saddle. Hops in which atoms pass from site to site in a ring round the cell were left out. Each relaxed hop was traced from end to end, in steps that move no atom by more than about 1 Å, so a short one may have no points but its ends and its top. No frequencies were calculated. Each energy is a single point on 26 k-points, with a search for lower electronic states, extrapolated from a smearing of 0.15 eV. There the program solves a few k-points and interpolates to the rest, and the search's trials take a coarser mesh. The other methods are such single points on r²SCAN's deciding structures, on 26 k-points, scaled to their own volume of W: PBEsol (390 eV, lengths × 0.9952) and RPBE (390 eV, lengths × 1.0091). Lengths, charges and moments are r²SCAN's. A route is a chain of hops that carries Cl on without end, at least partly along the named direction, and its migration barrier is its highest point over that defect's lowest form. A guest and its vacancy or extra atom travel together, within about half the cell's width, so routes on which they part are left out. Each activation energy counts from the lowest state in its own cell, so where the boundary binds the mover it can have a higher one than the crystal and still carry more. An activation energy adds the cost of forming that defect from the lowest state of Cl in the same cell, with the host's atoms taken from or given to the perfect crystal.", "known_errors": "In random cases without a gap, a second search, twice as hard and on another potential, changed the easiest direction's value by 0.03 eV on average (2% of the mean value), and by over 0.1 eV in 4 of 32, and the other direction's by 0.02 eV on average (1% of the mean value), and by over 0.1 eV in 3 of 32. In tests, mostly of metals' grain boundaries, a new search in a cell of about twice the area changed the easiest direction's value by 0.15 eV on average (8% of the mean value), and by over 0.1 eV in 7 of 12, and the other direction's by 0.13 eV on average (6% of the mean value), and by over 0.1 eV in 3 of 11. One ordered boundary or interface at 0 K isn't a real one, which is more disordered and has many routes.", "lab_check": "This sort missed its lab check, of activation energies in metals. Differences between guests in one metal were off by 0.41 eV, or 148% of their measured size. Differences between metals' self-diffusion were off by 0.50 eV, or 54% of their measured size. Most guests' measurements are of the triple product, which includes segregation, and were compared with the route's top over the guest in the perfect crystal. The median of three of our higher-energy boundaries stood for a polycrystal. Each was taken in its easiest direction, though a real polycrystal needs the harder ones too.", "clean_boundary": {"method": "r²SCAN", "crystal": "bcc", "sigma": 7, "disorientation_deg": 38.21, "energy_J_m2": 2.531, "excess_volume_A": 0.29, "work_of_separation_J_m2": 5.1, "roomiest_hole_radius_A": 2.1, "roomiest_hole_radius_in_the_bulk_A": 1.77, "repeat_in_coincidence_cells": 1, "found_by": "A search of 3,081 trials on interatomic potentials, ranked by the learned PET-MAD, varied the grains' slide, the boundary's number of atoms and its repeat, at the crystal's composition. r²SCAN relaxed the lowest candidates, and this is the lowest of those that ended soundly, or the simplest that ties with it."}, "in_the_perfect_crystal": [{"defect": "Cl on a site", "searched": {"PET-MAD": {"starts": 5, "forms": 1}, "r²SCAN": {"forms": 1}}, "forms": [{"form": "A", "Cl": {"neighbours_A": {"W": [2.47, 2.47, 2.47, 2.47, 2.69]}, "next_atom_beyond_those_A": 3.11, "Voronoi_volume_A3": 15.8, "from_the_nearest_W_site_A": 0.56, "Bader_charge_e": -0.8}, "over_the_lowest_form_eV": {"r²SCAN": 0.0}}], "lowest_form_over_the_lowest_state_of_Cl_here_eV": {"r²SCAN": 0.0, "PBEsol": 0.0, "RPBE": 0.0}}, {"defect": "Cl in place of W, with one W vacancy", "searched": {"PET-MAD": {"starts": 27, "forms": 11, "paths": 104}, "r²SCAN": {"forms": 2, "paths": 1}}, "forms": [{"form": "A", "Cl": {"neighbours_A": {"W": [2.64, 2.64, 2.64, 2.64, 2.64, 2.65]}, "next_atom_beyond_those_A": 3.46, "Voronoi_volume_A3": 19.5, "from_the_nearest_W_site_A": 1.37, "Bader_charge_e": -0.74}, "emptiest_W_site_before_it_was_emptied": {"neighbours_A": {"W": [2.74, 2.74, 2.74, 2.74, 2.74, 2.74, 2.74, 2.74, 3.17, 3.17, 3.17, 3.17, 3.17, 3.17]}, "next_atom_beyond_those_A": 4.48, "Voronoi_volume_A3": 15.9}, "nearest_atom_to_that_site_now_A": 1.37, "Cl_to_that_A": 1.37, "over_the_lowest_form_eV": {"r²SCAN": 0.0}}, {"form": "B", "Cl": {"neighbours_A": {"W": [2.43, 2.43, 2.48, 2.49, 2.62]}, "next_atom_beyond_those_A": 3.14, "Voronoi_volume_A3": 15.8, "from_the_nearest_W_site_A": 0.64, "Bader_charge_e": -0.81}, "emptiest_W_site_before_it_was_emptied": {"neighbours_A": {"W": [2.74, 2.74, 2.74, 2.74, 2.74, 2.74, 2.74, 2.74, 3.17, 3.17, 3.17, 3.17, 3.17, 3.17]}, "next_atom_beyond_those_A": 4.48, "Voronoi_volume_A3": 15.9}, "nearest_atom_to_that_site_now_A": 2.72, "Cl_to_that_A": 4.02, "over_the_lowest_form_eV": {"r²SCAN": 1.67}}], "lowest_form_over_the_lowest_state_of_Cl_here_eV": {"r²SCAN": 1.75, "PBEsol": 1.97, "RPBE": 1.64}, "main_hops": [{"hop": 1, "between_forms": ["A", "B"], "atoms_that_move_A": [["W", 2.74], ["Cl", 1.1]], "Cl_at_the_top": {"neighbours_A": {"W": [2.45, 2.48, 2.49, 2.52]}, "next_atom_beyond_those_A": 2.85, "Voronoi_volume_A3": 16.8, "Bader_charge_e": -0.78}, "top_over_its_two_ends_eV": {"r²SCAN": [2.94, 1.27]}, "top_over_the_lowest_form_eV": {"r²SCAN": 2.94}}], "lowest_route_in_any_direction": {"hops_in_a_repeat": 4, "repeat_A": 3.17, "highest_hop": 1, "migration_barrier_eV": {"r²SCAN": 2.94, "PBEsol": 2.6, "RPBE": 2.6}}}, {"defect": "Cl as an interstitial, or on a site beside an interstitial W atom", "searched": {"PET-MAD": {"starts": 34, "forms": 1, "paths": 37}, "r²SCAN": {"forms": 1, "paths": 1}}, "forms": [{"form": "A", "Cl": {"neighbours_A": {"W": [2.15, 2.15, 2.15, 2.16]}, "next_atom_beyond_those_A": 2.84, "Voronoi_volume_A3": 12.2, "from_the_nearest_W_site_A": 1.74, "Bader_charge_e": -1.09}, "over_the_lowest_form_eV": {"r²SCAN": 0.0}}], "lowest_form_over_the_lowest_state_of_Cl_here_eV": {"r²SCAN": 3.86, "PBEsol": 3.94, "RPBE": 3.78}, "main_hops": [{"hop": 1, "between_forms": ["A", "A"], "atoms_that_move_A": [["Cl", 1.12]], "Cl_at_the_top": {"neighbours_A": {"W": [2.13, 2.13, 2.15, 2.39, 2.41]}, "next_atom_beyond_those_A": 2.93, "Voronoi_volume_A3": 12.5, "Bader_charge_e": -1.08}, "top_over_its_two_ends_eV": {"r²SCAN": [0.11, 0.11]}, "top_over_the_lowest_form_eV": {"r²SCAN": 0.11}}], "lowest_route_in_any_direction": {"hops_in_a_repeat": 4, "repeat_A": 3.17, "highest_hop": 1, "migration_barrier_eV": {"r²SCAN": 0.11, "PBEsol": 0.08, "RPBE": 0.09}}}], "at_the_boundary": [{"defect": "Cl on a site", "searched": {"PET-MAD": {"starts": 26, "forms": 11}, "r²SCAN": {"forms": 4}}, "forms": [{"form": "A", "Cl": {"height_A": 0.47, "neighbours_A": {"W": [2.38, 2.41, 2.42, 2.43, 2.55]}, "next_atom_beyond_those_A": 3.27, "Voronoi_volume_A3": 16.7, "from_the_nearest_W_site_A": 1.0, "Bader_charge_e": -0.87}, "over_the_lowest_form_eV": {"r²SCAN": 0.0}}], "lowest_form_over_the_lowest_state_of_Cl_here_eV": {"r²SCAN": 0.52, "PBEsol": 0.54, "RPBE": 0.41}}, {"defect": "Cl in place of W, with one W vacancy", "searched": {"PET-MAD": {"starts": 292, "forms": 271, "paths": 1203}, "r²SCAN": {"forms": 36, "paths": 24, "further_tops_looked_at": 34}}, "forms": [{"form": "A", "Cl": {"height_A": 0.62, "neighbours_A": {"W": [2.33, 2.36, 2.46, 2.47]}, "next_atom_beyond_those_A": 3.03, "Voronoi_volume_A3": 18.9, "from_the_nearest_W_site_A": 1.65, "Bader_charge_e": -0.83}, "emptiest_W_site_before_it_was_emptied": {"height_A": 0.61, "neighbours_A": {"W": [2.55, 2.62, 2.67, 2.74, 2.74, 2.75, 2.81, 2.92, 3.08, 3.08, 3.12, 3.21]}, "next_atom_beyond_those_A": 3.83, "Voronoi_volume_A3": 16.1}, "nearest_atom_to_that_site_now_A": 1.73, "Cl_to_that_A": 1.73, "over_the_lowest_form_eV": {"r²SCAN": 0.0}}, {"form": "B", "Cl": {"height_A": 0.68, "neighbours_A": {"W": [2.38, 2.46, 2.48, 2.52, 2.81, 2.97, 3.06]}, "next_atom_beyond_those_A": 3.55, "Voronoi_volume_A3": 18.0, "from_the_nearest_W_site_A": 1.06, "Bader_charge_e": -0.86}, "emptiest_W_site_before_it_was_emptied": {"height_A": 0.61, "neighbours_A": {"W": [2.55, 2.62, 2.67, 2.74, 2.74, 2.75, 2.81, 2.92, 3.08, 3.08, 3.12, 3.21]}, "next_atom_beyond_those_A": 3.83, "Voronoi_volume_A3": 16.1}, "nearest_atom_to_that_site_now_A": 1.69, "Cl_to_that_A": 1.69, "over_the_lowest_form_eV": {"r²SCAN": 0.07}}, {"form": "C", "Cl": {"height_A": 0.45, "neighbours_A": {"W": [2.49, 2.51, 2.55, 2.67, 2.76]}, "next_atom_beyond_those_A": 3.4, "Voronoi_volume_A3": 20.0, "from_the_nearest_W_site_A": 1.45, "Bader_charge_e": -0.76}, "emptiest_W_site_before_it_was_emptied": {"height_A": 1.73, "neighbours_A": {"W": [2.55, 2.6, 2.69, 2.71, 2.74, 2.74, 2.75, 2.92, 3.04, 3.08, 3.09, 3.26]}, "next_atom_beyond_those_A": 3.83, "Voronoi_volume_A3": 15.9}, "nearest_atom_to_that_site_now_A": 1.67, "Cl_to_that_A": 1.67, "over_the_lowest_form_eV": {"r²SCAN": 0.1}}, {"form": "D", "Cl": {"height_A": 0.71, "neighbours_A": {"W": [2.45, 2.56, 2.6, 2.84, 3.16, 3.16, 3.19]}, "next_atom_beyond_those_A": 3.65, "Voronoi_volume_A3": 23.0, "from_the_nearest_W_site_A": 1.05, "Bader_charge_e": -0.7}, "emptiest_W_site_before_it_was_emptied": {"height_A": 1.1, "neighbours_A": {"W": [2.73, 2.74, 2.74, 2.75, 2.8, 2.87, 2.89, 3.12, 3.19, 3.25, 3.25, 3.33]}, "next_atom_beyond_those_A": 3.53, "Voronoi_volume_A3": 18.3}, "nearest_atom_to_that_site_now_A": 2.07, "Cl_to_that_A": 2.07, "over_the_lowest_form_eV": {"r²SCAN": 1.07}}, {"form": "E", "Cl": {"height_A": 0.86, "neighbours_A": {"W": [2.41, 2.46, 2.51, 2.7]}, "next_atom_beyond_those_A": 3.31, "Voronoi_volume_A3": 21.5, "from_the_nearest_W_site_A": 1.08, "Bader_charge_e": -0.74}, "emptiest_W_site_before_it_was_emptied": {"height_A": 0.66, "neighbours_A": {"W": [2.74, 2.74, 2.74, 2.75, 2.8, 2.8, 2.81, 2.83, 3.18, 3.18, 3.21, 3.25, 3.26]}, "next_atom_beyond_those_A": 3.94, "Voronoi_volume_A3": 16.9}, "nearest_atom_to_that_site_now_A": 2.18, "Cl_to_that_A": 2.18, "over_the_lowest_form_eV": {"r²SCAN": 1.18}}, {"form": "F", "Cl": {"height_A": 1.23, "neighbours_A": {"W": [2.39, 2.42, 2.53, 2.71]}, "next_atom_beyond_those_A": 3.25, "Voronoi_volume_A3": 21.8, "from_the_nearest_W_site_A": 1.45, "Bader_charge_e": -0.78}, "emptiest_W_site_before_it_was_emptied": {"height_A": 0.66, "neighbours_A": {"W": [2.74, 2.74, 2.74, 2.75, 2.8, 2.8, 2.81, 2.83, 3.18, 3.18, 3.21, 3.25, 3.26]}, "next_atom_beyond_those_A": 3.94, "Voronoi_volume_A3": 16.9}, "nearest_atom_to_that_site_now_A": 1.86, "Cl_to_that_A": 1.86, "over_the_lowest_form_eV": {"r²SCAN": 1.24}}, {"form": "G", "Cl": {"height_A": 1.46, "neighbours_A": {"W": [2.44, 2.46, 2.51, 2.59, 2.6, 2.67]}, "next_atom_beyond_those_A": 3.23, "Voronoi_volume_A3": 17.3, "from_the_nearest_W_site_A": 0.67, "Bader_charge_e": -0.86}, "emptiest_W_site_before_it_was_emptied": {"height_A": 0.66, "neighbours_A": {"W": [2.74, 2.74, 2.74, 2.75, 2.8, 2.8, 2.81, 2.83, 3.18, 3.18, 3.21, 3.25, 3.26]}, "next_atom_beyond_those_A": 3.94, "Voronoi_volume_A3": 16.9}, "nearest_atom_to_that_site_now_A": 2.64, "Cl_to_that_A": 2.94, "over_the_lowest_form_eV": {"r²SCAN": 1.78}}, {"form": "H", "Cl": {"height_A": 0.78, "neighbours_A": {"W": [2.42, 2.45, 2.46]}, "next_atom_beyond_those_A": 2.88, "Voronoi_volume_A3": 19.6, "from_the_nearest_W_site_A": 0.92, "Bader_charge_e": -0.75}, "emptiest_W_site_before_it_was_emptied": {"height_A": 0.66, "neighbours_A": {"W": [2.74, 2.74, 2.74, 2.75, 2.8, 2.8, 2.81, 2.83, 3.18, 3.18, 3.21, 3.25, 3.26]}, "next_atom_beyond_those_A": 3.94, "Voronoi_volume_A3": 16.9}, "nearest_atom_to_that_site_now_A": 2.17, "Cl_to_that_A": 3.61, "host_atoms_well_off_their_sites": 1, "over_the_lowest_form_eV": {"r²SCAN": 2.48}}], "lowest_form_over_the_lowest_state_of_Cl_here_eV": {"r²SCAN": 1.53, "PBEsol": 1.65, "RPBE": 1.34}, "main_hops": [{"hop": 1, "between_forms": ["one that isn't listed", "C"], "atoms_that_move_A": [["W", 2.59], ["Cl", 0.93]], "Cl_at_the_top": {"height_A": 0.25, "neighbours_A": {"W": [2.42, 2.43, 2.43, 2.44, 2.66]}, "next_atom_beyond_those_A": 2.98, "Voronoi_volume_A3": 16.9, "Bader_charge_e": -0.88}, "top_over_the_lowest_form_eV": {"r²SCAN": 2.73}}, {"hop": 2, "between_forms": ["A", "G"], "atoms_that_move_A": [["W", 2.95], ["Cl", 1.03]], "Cl_at_the_top": {"height_A": 0.76, "neighbours_A": {"W": [2.42, 2.44, 2.45, 2.46, 2.56, 2.75]}, "next_atom_beyond_those_A": 3.4, "Voronoi_volume_A3": 17.1, "Bader_charge_e": -0.88}, "top_over_its_two_ends_eV": {"r²SCAN": [2.78, 1.0]}, "top_over_the_lowest_form_eV": {"r²SCAN": 2.78}}, {"hop": 3, "between_forms": ["H", "D"], "atoms_that_move_A": [["W", 2.2], ["Cl", 1.18]], "Cl_at_the_top": {"height_A": 0.8, "neighbours_A": {"W": [2.41, 2.44, 2.46]}, "next_atom_beyond_those_A": 2.84, "Voronoi_volume_A3": 20.4, "Bader_charge_e": -0.75}, "top_over_its_two_ends_eV": {"r²SCAN": [0.45, 1.86]}, "top_over_the_lowest_form_eV": {"r²SCAN": 2.93}}, {"hop": 4, "between_forms": ["E", "F"], "atoms_that_move_A": [["W", 2.96], ["Cl", 0.81]], "Cl_at_the_top": {"height_A": 0.57, "neighbours_A": {"W": [2.4, 2.4, 2.43]}, "next_atom_beyond_those_A": 2.97, "Voronoi_volume_A3": 18.6, "Bader_charge_e": -0.81}, "top_over_its_two_ends_eV": {"r²SCAN": [1.77, 1.71]}, "top_over_the_lowest_form_eV": {"r²SCAN": 2.95}}], "lowest_route_along_[-111]": {"hops_in_a_repeat": 7, "repeat_A": {"[-111]": 2.74, "[1-45]": 0.0}, "highest_hop": 2, "migration_barrier_eV": {"r²SCAN": 2.78, "PBEsol": 2.7, "RPBE": 2.59}}, "lowest_route_along_[1-45]": {"hops_in_a_repeat": 22, "repeat_A": {"[-111]": 0.92, "[1-45]": 6.85}, "highest_hop": 4, "migration_barrier_eV": {"r²SCAN": 2.95, "PBEsol": 2.89, "RPBE": 2.59}}}, {"defect": "Cl as an interstitial, or on a site beside an interstitial W atom", "searched": {"PET-MAD": {"starts": 224, "forms": 77, "paths": 508}, "r²SCAN": {"forms": 4, "paths": 5, "further_tops_looked_at": 19}}, "forms": [{"form": "A", "Cl": {"height_A": 0.41, "neighbours_A": {"W": [2.29, 2.32, 2.35, 2.46, 2.51, 2.57]}, "next_atom_beyond_those_A": 3.12, "Voronoi_volume_A3": 14.4, "from_the_nearest_W_site_A": 1.97, "Bader_charge_e": -1.0}, "over_the_lowest_form_eV": {"r²SCAN": 0.0}}, {"form": "B", "Cl": {"height_A": 1.43, "neighbours_A": {"W": [2.42, 2.45, 2.51, 2.6, 2.67, 2.81]}, "next_atom_beyond_those_A": 3.19, "Voronoi_volume_A3": 16.8, "from_the_nearest_W_site_A": 0.71, "Bader_charge_e": -0.83}, "W_atom_farthest_off_a_site": {"height_A": 0.54, "neighbours_A": {"W": [2.34, 2.44, 2.56, 2.64, 2.68, 2.75, 2.84]}, "next_atom_beyond_those_A": 2.99, "Voronoi_volume_A3": 15.3, "from_the_nearest_W_site_A": 1.74}, "Cl_to_that_A": 3.52, "host_atoms_well_off_their_sites": 1, "over_the_lowest_form_eV": {"r²SCAN": 3.07}}], "lowest_form_over_the_lowest_state_of_Cl_here_eV": {"r²SCAN": 0.0, "PBEsol": 0.0, "RPBE": 0.0}, "main_hops": [{"hop": 1, "between_forms": ["A", "A"], "atoms_that_move_A": [["Cl", 2.74]], "Cl_at_the_top": {"height_A": 0.54, "neighbours_A": {"W": [2.23, 2.25, 2.34, 2.51, 2.62]}, "next_atom_beyond_those_A": 2.88, "Voronoi_volume_A3": 14.6, "Bader_charge_e": -0.97}, "top_over_its_two_ends_eV": {"r²SCAN": [0.63, 0.63]}, "top_over_the_lowest_form_eV": {"r²SCAN": 0.63}}, {"hop": 2, "between_forms": ["one that isn't listed", "B"], "atoms_that_move_A": [["W", 3.18], ["Cl", 1.45]], "Cl_at_the_top": {"height_A": 1.54, "neighbours_A": {"W": [2.35, 2.37, 2.38]}, "next_atom_beyond_those_A": 2.95, "Voronoi_volume_A3": 16.9, "Bader_charge_e": -0.78}, "top_over_the_lowest_form_eV": {"r²SCAN": 4.2}}, {"hop": 3, "between_forms": ["A", "B"], "atoms_that_move_A": [["W", 2.67], ["W", 2.35], ["Cl", 1.97]], "Cl_at_the_top": {"height_A": 1.42, "neighbours_A": {"W": [2.27, 2.29, 2.33, 2.4]}, "next_atom_beyond_those_A": 3.03, "Voronoi_volume_A3": 15.9, "Bader_charge_e": -0.88}, "top_over_its_two_ends_eV": {"r²SCAN": [4.27, 1.2]}, "top_over_the_lowest_form_eV": {"r²SCAN": 4.27}}], "lowest_route_along_[-111]": {"hops_in_a_repeat": 1, "repeat_A": {"[-111]": 2.74, "[1-45]": 0.0}, "highest_hop": 1, "migration_barrier_eV": {"r²SCAN": 0.63, "PBEsol": 0.6, "RPBE": 0.56}}, "lowest_route_along_[1-45]": {"hops_in_a_repeat": 4, "repeat_A": {"[-111]": 0.91, "[1-45]": 6.85}, "highest_hop": 3, "migration_barrier_eV": {"r²SCAN": 4.27, "PBEsol": 4.1, "RPBE": 3.85}}}], "result": {"in the perfect crystal": {"carried_in_r²SCAN_by": "Cl as an interstitial, or on a site beside an interstitial W atom", "activation_energy_eV": {"r²SCAN": 3.98, "PBEsol": 4.02, "RPBE": 3.87}}, "along [-111]": {"carried_in_r²SCAN_by": "Cl as an interstitial, or on a site beside an interstitial W atom", "activation_energy_eV": {"r²SCAN": 0.63, "PBEsol": 0.6, "RPBE": 0.56}}, "along [1-45]": {"carried_in_r²SCAN_by": "Cl as an interstitial, or on a site beside an interstitial W atom", "activation_energy_eV": {"r²SCAN": 4.27, "PBEsol": 4.1, "RPBE": 3.85}}, "segregation_energy_eV_negative_if_bound": {"r²SCAN": -2.68, "PBEsol": -2.37, "RPBE": -2.23}, "easiest_top_over_the_lowest_state_in_the_perfect_crystal_eV": {"r²SCAN": -2.04, "PBEsol": -1.77, "RPBE": -1.67}, "easiest_direction_less_the_perfect_crystal_eV": {"r²SCAN": -3.34, "PBEsol": -3.42, "RPBE": -3.31}, "agreement": "The methods agree on the sign. In r²SCAN, PBEsol and RPBE the activation energy is lower along the boundary. They span 0.11 eV, or 3% of the largest.", "with_the_segregation_energy_counted": {"about": "That difference plus the segregation energy is the change in the activation energy of the flux of Cl, while it's dilute and in equilibrium with the perfect crystal. A strongly bound one soon fills its sites, and then gains less.", "easiest_direction_less_the_perfect_crystal_eV": {"r²SCAN": -6.02, "PBEsol": -5.79, "RPBE": -5.54}, "agreement": "The methods agree on the sign. In r²SCAN, PBEsol and RPBE that flux has a lower activation energy along the boundary. They span 0.48 eV, or 8% of the largest."}, "log10_rates": {"about": "The common logarithm of (kT/h) exp(−E/kT), per second, with that activation energy as E. The prefactor is assumed, and entropies and correlation are left out, so it may be off by a few powers of ten.", "at_100_C": {"easiest direction": {"r²SCAN": 4.4, "PBEsol": 4.8, "RPBE": 5.3, "spread": 0.9}, "perfect crystal": {"r²SCAN": -40.9, "PBEsol": -41.4, "RPBE": -39.4, "spread": 2.0}}, "at_400_C": {"easiest direction": {"r²SCAN": 8.4, "PBEsol": 8.7, "RPBE": 9.0, "spread": 0.6}, "perfect crystal": {"r²SCAN": -16.7, "PBEsol": -17.0, "RPBE": -15.8, "spread": 1.2}}}}, "structures": {"of": "Cl as an interstitial, or on a site beside an interstitial W atom, at the boundary, relaxed in r²SCAN", "cell_A": [[7.3185, 6.8458, 0.0], [-6.4037, 6.8458, 0.0], [0.0, 0.0, 25.9923]], "boundary_at_z_A": 13.0, "symbols": "W W W W W W W W W W W W W W W W W W W W W W W W W W W W W W W W W W W W W W W W W W W W W W W W W W W W W W W W W W W W W W W W W W W W W W W W W W W W W W W W W W W W W W W W W W W W W W W W W W W W W W W W W W W W W W W W W W W W W W W W W W W W W W W W W W W W W W W W W W W W W W W W W W W W W W Cl", "lowest_form_A": [[-3.21, 8.04, 0.61], [-1.44, 10.57, 1.1], [-2.21, 8.12, 24.26], [-2.31, 12.56, 25.34], [0.45, 1.2, 0.61], [2.22, 3.72, 1.1], [1.45, 1.27, 24.26], [1.35, 5.72, 25.34], [-0.47, 8.04, 0.61], [1.3, 10.57, 1.1], [0.53, 8.12, 24.26], [0.43, 12.56, 25.34], [2.28, 8.04, 0.61], [4.05, 10.57, 1.1], [3.28, 8.12, 24.26], [3.18, 12.56, 25.34], [5.02, 8.04, 0.61], [6.79, 10.57, 1.1], [6.02, 8.12, 24.26], [5.92, 12.56, 25.34], [-2.32, 12.93, 2.14], [-2.31, 8.58, 3.0], [-3.23, 10.99, 3.76], [-4.15, 13.44, 4.65], [-1.39, 9.05, 5.49], [-2.31, 11.48, 6.31], [-2.3, 7.09, 7.17], [-3.19, 9.52, 8.01], [-4.13, 11.98, 8.79], [-1.36, 7.59, 9.71], [-2.24, 9.99, 10.64], [-3.24, 12.45, 11.22], [-3.14, 7.99, 12.3], [-2.29, 12.52, 13.6], [-3.17, 7.6, 15.19], [-3.19, 11.98, 16.06], [-2.25, 9.54, 16.84], [-1.35, 7.1, 17.71], [-4.09, 11.49, 18.55], [-3.18, 9.06, 19.37], [-3.18, 13.44, 20.22], [-2.27, 11.0, 21.1], [-1.34, 8.58, 21.86], [-4.11, 12.94, 22.75], [-3.21, 10.55, 23.72], [1.34, 6.09, 2.14], [1.35, 1.73, 3.0], [0.42, 4.14, 3.76], [-0.49, 6.59, 4.65], [2.26, 2.2, 5.49], [1.35, 4.64, 6.3], [1.36, 0.24, 7.17], [0.44, 2.67, 7.99], [-0.48, 5.12, 8.8], [2.3, 0.71, 9.7], [1.43, 3.12, 10.4], [0.42, 5.63, 11.21], [0.49, 1.08, 12.33], [1.38, 5.77, 13.68], [-0.54, 3.11, 14.3], [0.47, 0.75, 15.18], [0.46, 5.13, 16.08], [1.39, 2.7, 16.84], [2.31, 0.25, 17.7], [-0.44, 4.64, 18.56], [0.48, 2.21, 19.37], [0.48, 6.6, 20.22], [1.39, 4.16, 21.1], [2.32, 1.73, 21.87], [-0.45, 6.1, 22.75], [0.45, 3.7, 23.72], [0.43, 12.93, 2.14], [0.44, 8.58, 3.01], [-0.49, 10.99, 3.76], [-1.4, 13.44, 4.65], [1.34, 9.05, 5.5], [0.44, 11.48, 6.32], [0.44, 7.1, 7.17], [-0.46, 9.53, 8.05], [-1.38, 11.96, 8.82], [1.36, 7.6, 9.72], [0.48, 9.99, 10.69], [-0.52, 12.43, 11.25], [-0.42, 8.0, 12.34], [0.45, 12.5, 13.61], [-1.34, 9.98, 14.13], [-0.44, 7.62, 15.18], [-0.45, 11.96, 16.04], [0.48, 9.55, 16.8], [1.4, 7.11, 17.71], [-1.35, 11.49, 18.55], [-0.43, 9.06, 19.36], [-0.44, 13.44, 20.22], [0.48, 11.0, 21.1], [1.41, 8.58, 21.87], [-1.36, 12.94, 22.75], [-0.47, 10.55, 23.72], [3.17, 12.93, 2.14], [3.18, 8.58, 3.01], [2.25, 10.99, 3.76], [1.34, 13.43, 4.65], [4.09, 9.05, 5.5], [3.18, 11.48, 6.32], [3.18, 7.1, 7.18], [2.28, 9.54, 8.06], [1.36, 11.96, 8.84], [4.11, 7.58, 9.72], [3.23, 9.99, 10.68], [2.23, 12.42, 11.26], [2.33, 8.0, 12.34], [3.2, 12.51, 13.62], [1.4, 9.98, 14.12], [2.31, 7.64, 15.19], [2.29, 11.97, 16.03], [3.22, 9.56, 16.81], [4.14, 7.1, 17.7], [1.4, 11.49, 18.54], [2.31, 9.06, 19.36], [2.31, 13.44, 20.22], [3.22, 11.0, 21.1], [4.15, 8.58, 21.87], [1.38, 12.94, 22.75], [2.27, 10.55, 23.72], [5.91, 12.93, 2.14], [5.92, 8.58, 3.0], [5.0, 10.99, 3.76], [4.08, 13.44, 4.66], [6.83, 9.04, 5.49], [5.92, 11.48, 6.31], [5.92, 7.09, 7.18], [5.02, 9.53, 8.05], [4.1, 11.96, 8.84], [6.86, 7.59, 9.71], [5.94, 9.98, 10.59], [4.99, 12.42, 11.26], [5.08, 8.01, 12.34], [5.92, 12.54, 13.64], [4.13, 9.98, 14.14], [5.04, 7.6, 15.19], [5.03, 11.97, 16.06], [5.95, 9.54, 16.84], [6.88, 7.1, 17.7], [4.14, 11.49, 18.55], [5.06, 9.06, 19.37], [5.05, 13.44, 20.22], [5.96, 11.0, 21.1], [6.9, 8.58, 21.87], [4.13, 12.94, 22.75], [5.02, 10.55, 23.72], [-4.01, 9.99, 14.37], [-5.42, 10.44, 12.58]], "top_of_the_easiest_route_A": [[-3.21, 8.04, 0.61], [-1.44, 10.57, 1.1], [-2.21, 8.12, 24.26], [-2.31, 12.56, 25.34], [0.45, 1.2, 0.61], [2.22, 3.72, 1.1], [1.45, 1.27, 24.26], [1.35, 5.72, 25.34], [-0.47, 8.04, 0.61], [1.3, 10.57, 1.1], [0.53, 8.12, 24.26], [0.43, 12.56, 25.34], [2.28, 8.04, 0.61], [4.05, 10.57, 1.1], [3.28, 8.12, 24.26], [3.18, 12.56, 25.34], [5.02, 8.04, 0.61], [6.79, 10.57, 1.1], [6.02, 8.12, 24.26], [5.92, 12.56, 25.34], [-2.32, 12.93, 2.14], [-2.31, 8.58, 3.0], [-3.24, 10.99, 3.76], [-4.16, 13.44, 4.65], [-1.4, 9.04, 5.49], [-2.32, 11.48, 6.3], [-2.31, 7.08, 7.16], [-3.2, 9.52, 8.0], [-4.14, 11.97, 8.78], [-1.37, 7.58, 9.7], [-2.21, 9.97, 10.59], [-3.24, 12.44, 11.22], [-3.15, 7.98, 12.3], [-2.27, 12.52, 13.63], [-3.16, 7.58, 15.19], [-3.18, 11.99, 16.07], [-2.24, 9.55, 16.85], [-1.34, 7.1, 17.71], [-4.08, 11.5, 18.56], [-3.16, 9.06, 19.37], [-3.17, 13.45, 20.22], [-2.26, 11.01, 21.1], [-1.33, 8.58, 21.87], [-4.1, 12.94, 22.75], [-3.21, 10.55, 23.72], [1.34, 6.09, 2.14], [1.35, 1.73, 3.0], [0.42, 4.14, 3.76], [-0.5, 6.59, 4.65], [2.26, 2.19, 5.48], [1.34, 4.63, 6.29], [1.35, 0.23, 7.16], [0.42, 2.67, 7.97], [-0.49, 5.11, 8.8], [2.29, 0.71, 9.69], [1.4, 3.1, 10.38], [0.37, 5.63, 11.22], [0.49, 1.12, 12.35], [1.35, 5.82, 13.69], [-0.47, 3.13, 14.27], [0.48, 0.74, 15.19], [0.47, 5.13, 16.08], [1.4, 2.69, 16.87], [2.32, 0.25, 17.71], [-0.43, 4.65, 18.56], [0.48, 2.21, 19.38], [0.49, 6.6, 20.23], [1.4, 4.16, 21.11], [2.33, 1.73, 21.87], [-0.44, 6.1, 22.75], [0.45, 3.7, 23.72], [0.42, 12.93, 2.14], [0.43, 8.58, 3.0], [-0.49, 10.99, 3.76], [-1.41, 13.44, 4.65], [1.34, 9.05, 5.5], [0.43, 11.48, 6.32], [0.43, 7.09, 7.17], [-0.47, 9.53, 8.04], [-1.39, 11.96, 8.82], [1.36, 7.6, 9.72], [0.48, 9.99, 10.69], [-0.53, 12.42, 11.25], [-0.43, 8.02, 12.34], [0.46, 12.5, 13.61], [-1.33, 9.98, 14.14], [-0.43, 7.62, 15.19], [-0.44, 11.96, 16.04], [0.49, 9.56, 16.81], [1.4, 7.11, 17.71], [-1.34, 11.5, 18.55], [-0.42, 9.06, 19.37], [-0.43, 13.44, 20.22], [0.48, 11.01, 21.1], [1.41, 8.58, 21.87], [-1.36, 12.94, 22.75], [-0.47, 10.55, 23.72], [3.17, 12.93, 2.14], [3.18, 8.58, 3.0], [2.25, 10.99, 3.76], [1.33, 13.43, 4.65], [4.08, 9.05, 5.5], [3.17, 11.47, 6.32], [3.18, 7.1, 7.17], [2.27, 9.53, 8.06], [1.35, 11.96, 8.84], [4.1, 7.59, 9.72], [3.22, 9.99, 10.7], [2.22, 12.43, 11.26], [2.33, 8.01, 12.34], [3.21, 12.49, 13.62], [1.41, 9.99, 14.12], [2.33, 7.65, 15.21], [2.31, 11.97, 16.03], [3.24, 9.56, 16.81], [4.16, 7.11, 17.71], [1.4, 11.49, 18.54], [2.32, 9.06, 19.36], [2.32, 13.44, 20.22], [3.23, 11.0, 21.1], [4.15, 8.58, 21.87], [1.39, 12.94, 22.75], [2.28, 10.55, 23.72], [5.91, 12.93, 2.14], [5.92, 8.58, 3.0], [4.99, 10.99, 3.76], [4.08, 13.44, 4.65], [6.82, 9.04, 5.48], [5.91, 11.48, 6.3], [5.91, 7.08, 7.17], [5.0, 9.53, 8.05], [4.09, 11.95, 8.84], [6.85, 7.59, 9.7], [5.95, 9.98, 10.65], [4.97, 12.43, 11.26], [5.08, 8.0, 12.33], [5.94, 12.5, 13.64], [4.16, 9.97, 14.13], [5.06, 7.6, 15.17], [5.05, 11.97, 16.05], [5.97, 9.55, 16.81], [6.89, 7.1, 17.7], [4.15, 11.49, 18.55], [5.06, 9.06, 19.37], [5.06, 13.45, 20.22], [5.97, 11.01, 21.1], [6.9, 8.58, 21.87], [4.13, 12.94, 22.75], [5.02, 10.55, 23.72], [-4.04, 9.95, 14.45], [-4.76, 10.7, 12.46]]}, "run_times": ["search for forms and paths on the learned potential PET-MAD, 31 runs (127 to 151 atoms): 1 to 1,836 s each on 8 vCPUs (AMD EPYC, AMD EPYC 9755, Intel Xeon).", "search for forms and paths on the learned potential PET-MAD, 2 runs (149 to 151 atoms): 8,577 to 8,694 s each on 16 vCPUs (AMD EPYC 9755).", "force constants on the learned potential PET-MAD, from which DFT's optimiser starts, 24 runs (149 to 151 atoms): 46 to 541 s each on 8 vCPUs (AMD EPYC 9755).", "r²SCAN relaxations of forms, paths and saddles in the DFT code, 29 runs (149 to 151 atoms): 10 to 178 s each on one H100.", "r²SCAN single point, with a search for lower electronic states, in the DFT code, 20 runs (127 to 151 atoms): 33 to 45 s each on one H100.", "PBEsol stresses of the perfect crystal, for its lattice, in the DFT code (1 atoms): 4 s on 16 vCPUs (AMD EPYC).", "PBEsol single point, with a search for lower electronic states, in the DFT code, 11 runs (128 to 151 atoms): 17 to 37 s each on one H100.", "RPBE stresses of the perfect crystal, for its lattice, in the DFT code (1 atoms): 5 s on 16 vCPUs (AMD EPYC).", "RPBE single point, with a search for lower electronic states, in the DFT code, 11 runs (129 to 151 atoms): 19 to 27 s each on one H100.", "r²SCAN relaxations of forms, paths and saddles in the DFT code, 6 runs (127 to 129 atoms): 148 to 515 s each on 8 vCPUs (AMD EPYC).", "r²SCAN single point, with a search for lower electronic states, in the DFT code, 3 runs (127 to 128 atoms): 29 to 37 s each on one H200.", "RPBE single point, with a search for lower electronic states, in the DFT code, 4 runs (127 to 129 atoms): 17 to 20 s each on one H200.", "PBEsol single point, with a search for lower electronic states, in the DFT code, 4 runs (127 to 129 atoms): 14 to 19 s each on one H200.", "r²SCAN single point, with a search for lower electronic states, in the DFT code, 3 runs (128 to 129 atoms): 262 to 269 s each on 16 vCPUs (AMD EPYC).", "PBEsol single point, with a search for lower electronic states, in the DFT code (128 atoms): 101 s on 16 vCPUs (AMD EPYC).", "RPBE single point, with a search for lower electronic states, in the DFT code (128 atoms): 89 s on 16 vCPUs (AMD EPYC)."]}